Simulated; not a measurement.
{"reaction": "ZnMePh → ZnMe + Ph", "what": "Loss of Ph from methyl(phenyl)zinc as a radical, in the gas", "ligands": {"Me": "methyl", "Ph": "phenyl"}, "about": "Each species is calculated as one uncharged molecule in vacuum, in its lowest form found, whatever its form in a real solid, liquid or vapour. Molecules are chosen to fill series, and some have never been made.", "series": ["Loss of Ph from MMePh as a radical, in the gas", "Loss of X from ZnMeX as a radical, in the gas", "Loss of Ph from ZnPhZ as a radical, in the gas"], "method": {"program": "The DFT code, in Gaussian basis sets, with all electrons and scalar relativity (X2C).", "structures": "Shapes, conformers and spins were searched with the learned potential OrbMol-v2. The lowest few of each spin were then relaxed in PBE0-D3(BJ), which also gave the harmonic vibrations. That used x2c-TZVPPall on C and H, and the energies' basis on other atoms.", "energies": "Single points on those structures, each with a search for lower electronic states, in x2c-TZVPPall (quadruple zeta from K on) with added diffuse functions, and with no counterpoise correction. Open shells are unrestricted, and so is a singlet where that lowers it. Each species has the spin that is lowest in ωB97M-V, which is the main method. ωB97M(2) is a double hybrid.", "CCSD(T)": "On restricted Hartree–Fock orbitals, in x2c-TZVPPall, plus MP2's change on going to x2c-QZVPPall with added diffuse functions. Hf to Hg instead have cc-pwCVTZ-PP and cc-pwCVQZ-PP, with core potentials. The valence is correlated, with any shells just under it, and the rest is frozen. It isn't extrapolated to a complete basis.", "thermal_terms": "An ideal gas at 1 bar, of rigid rotors with PBE0-D3(BJ)'s unscaled harmonic vibrations. The entropy of modes under about 100 cm⁻¹ is damped by Grimme's formula. Only one conformer counts, so entropies and free energies of floppy molecules are rough. All the methods share these terms, and the spin–orbit shift.", "charges_and_bond_orders": "Intrinsic charges and spin populations come from the DFT code's own form of intrinsic atomic orbitals, and bond orders are Wiberg–Mayer indices in similar orbitals.", "spin_orbit_coupling": "Only degenerate radicals' first-order lowering is counted, from their PBE0 orbitals, or for a free atom from the DFT code's built-in PBE atom."}, "check_against_measurements": "This reaction counts as unchecked, as the check had too few cases like it. On 36 measured main-group bond enthalpies (nearly all to H, halogens or alkyls, and none of them to Ga or In), ωB97M-V is off by a mean of 10 kJ/mol (3.1%), and passes the marks that were set beforehand.", "check_of_the_search": "Of 139 random reactions that were searched again, with 2.5 times the effort and other random starts, 0 of 263 species and 2 of 32 saddles came out over 4 kJ/mol lower. The largest fall in a barrier was 41 kJ/mol (13%). The reaction enthalpies moved by a mean of 0.1 kJ/mol (0.04%). That leaves out 1 whose repeat hadn't ended.", "products_less_reactants": {"enthalpy_at_298_K_kJ_per_mol": {"ωB97M-V": 347.4, "PBE0-D3(BJ)": 330.9, "r²SCAN-D4": 320.6, "ωB97M(2)": 355.7, "CCSD(T)": 361.6}, "agreement": "The 5 values agree on its sign. They span 41 kJ/mol, or 12% of ωB97M-V's.", "its_parts_kJ_per_mol": {"ωB97M-V electronic energy": 357.1, "spin–orbit shift": 0.0, "PBE0-D3(BJ) zero-point energy": -9.7, "heating to 298 K": 0.0}, "PBE0-D3(BJ)_entropy_at_298_K_J_per_mol_K": 158, "ωB97M-V_Gibbs_energy_at_1_bar_kJ_per_mol": {"298 K": 300, "500 K": 266, "700 K": 232}, "D3(BJ)_dispersion's_part_of_PBE0's_value_kJ_per_mol": 7.8}, "the_broken_bond_in_PBE0-D3(BJ)": {"ligand": "Ph", "distances_Å": {"Zn–C": 1.921}, "bond_order": 0.51, "relaxed_force_constant_N_per_m": 239, "ligand's_intrinsic_charge_e": -0.6, "ligand's_Bader_charge_e": -0.44, "electronic_energy_to_part_the_unrelaxed_fragments_kJ_per_mol": 360, "their_relaxation_afterwards_kJ_per_mol": {"the rest": -4, "the ligand": -16}}, "ceilings_on_the_rate": {"method": "A rough ceiling, as no path was searched: the equilibrium constant, times the rate at which the two products would rejoin if every collision of hard spheres 5 Å across did so, and at most kT/h. A barrier to rejoining, a change of spin or the need to line up makes the real rate lower, perhaps by powers of ten. It's the forward rate alone, in the high-pressure limit, so a small molecule at a reactor's pressure can be far slower, and a surface far faster. The rates aren't checked against measurements, and an error of 10 kJ/mol changes one 8-fold at 300 °C. The methods share their entropies, whose error can be tenfold too, and isn't in the spread.", "200 °C": {"log10_of_the_rate_per_s": {"ωB97M-V": -20.1, "PBE0-D3(BJ)": -18.3, "r²SCAN-D4": -17.2, "ωB97M(2)": -21.0, "CCSD(T)": -21.7}, "spread_across_methods_in_powers_of_ten": 4.5, "in_ωB97M-V": {"set_by": "the products' parting", "ΔH_kJ_per_mol": 346, "log10_of_the_prefactor_of_exp(−ΔH/RT)_per_s": 18.0}}, "300 °C": {"log10_of_the_rate_per_s": {"ωB97M-V": -13.4, "PBE0-D3(BJ)": -11.9, "r²SCAN-D4": -11.0, "ωB97M(2)": -14.2, "CCSD(T)": -14.7}, "spread_across_methods_in_powers_of_ten": 3.7, "in_ωB97M-V": {"set_by": "the products' parting", "ΔH_kJ_per_mol": 345, "log10_of_the_prefactor_of_exp(−ΔH/RT)_per_s": 18.0}}, "400 °C": {"log10_of_the_rate_per_s": {"ωB97M-V": -8.7, "PBE0-D3(BJ)": -7.4, "r²SCAN-D4": -6.6, "ωB97M(2)": -9.3, "CCSD(T)": -9.8}, "spread_across_methods_in_powers_of_ten": 3.2, "in_ωB97M-V": {"set_by": "the products' parting", "ΔH_kJ_per_mol": 343, "log10_of_the_prefactor_of_exp(−ΔH/RT)_per_s": 18.0}}}, "species": [{"species": "ZnMePh", "name": "methyl(phenyl)zinc", "formula": "C7H8Zn", "spin": "singlet", "starts_relaxed": {"by the learned potential": 24, "by DFT, until clearly higher": 1}, "in_PBE0-D3(BJ)": {"bonds_to_the_centre": [{"ligand": "Me", "count": 1, "distances_Å": {"Zn–C": 1.922}, "bond_order": 0.57, "relaxed_force_constant_N_per_m": 233, "ligand's_intrinsic_charge_e": -0.58}, {"ligand": "Ph", "count": 1, "distances_Å": {"Zn–C": 1.921}, "bond_order": 0.51, "relaxed_force_constant_N_per_m": 239, "ligand's_intrinsic_charge_e": -0.6}], "angles_degrees": {"C–Zn–C": [180]}, "centre's_charge_e": {"intrinsic": 1.18, "Bader": 0.83}, "dipole_moment_D": 0.15, "highest_filled_level_eV": -7.14, "orbital_gap_eV": 6.49, "zero_point_energy_kJ_per_mol": 329.9, "entropy_at_298_K_J_per_mol_K": 385, "strongest_harmonic_infrared_bands_[cm⁻¹,km/mol]": [[578, 34], [681, 70], [722, 50], [3192, 33], [3207, 22]], "atoms_Å": "Zn 0.000 0.000 0.000; C 0.360 1.716 0.787; H 0.071 1.734 1.841; H -0.196 2.506 0.277; H 1.422 1.962 0.727; C -0.889 -1.832 -2.076; C -1.143 -3.070 -2.651; C -0.867 -4.231 -1.945; C -0.340 -4.146 -0.666; C -0.089 -2.904 -0.100; C -0.356 -1.716 -0.788; H -1.116 -0.941 -2.655; H -1.556 -3.128 -3.651; H -1.064 -5.199 -2.391; H -0.122 -5.050 -0.108; H 0.325 -2.872 0.904"}}, {"species": "ZnMe", "name": "methylzinc", "formula": "CH3Zn", "spin": "doublet", "⟨S²⟩_in_ωB97M-V": 0.756, "starts_relaxed": {"by the learned potential": 16, "by DFT, until clearly higher": 3}, "in_PBE0-D3(BJ)": {"bonds_to_the_centre": [{"ligand": "Me", "count": 1, "distances_Å": {"Zn–C": 2.005}, "bond_order": 0.64, "relaxed_force_constant_N_per_m": 138, "ligand's_intrinsic_charge_e": -0.57}], "centre's_charge_e": {"intrinsic": 0.57, "Bader": 0.32}, "centre's_intrinsic_spin_population": 0.57, "dipole_moment_D": 0.25, "highest_filled_level_eV": -5.12, "orbital_gap_eV": 2.98, "zero_point_energy_kJ_per_mol": 89.6, "entropy_at_298_K_J_per_mol_K": 254, "strongest_harmonic_infrared_bands_[cm⁻¹,km/mol]": [[452, 9], [1099, 5], [1432, 8], [3048, 14], [3156, 14]], "atoms_Å": "Zn 0.000 0.000 0.000; C -0.576 1.167 -1.526; H -1.552 1.592 -1.293; H -0.636 0.559 -2.429; H 0.159 1.962 -1.656"}}, {"species": "Ph", "name": "phenyl radical", "formula": "C6H5", "smiles": "[c]1ccccc1", "spin": "doublet", "⟨S²⟩_in_ωB97M-V": 0.759}], "run_times": ["search over shapes, conformers and spins, with the learned potential OrbMol-v2, 3 runs (5 to 16 atoms): 17 to 29 s each on 4 vCPUs (AMD EPYC).", "PBE0-D3(BJ) relaxations and vibrations, in the DFT code (16 atoms): 151 s on 8 vCPUs (AMD EPYC).", "single points in four functionals, with PBE0's charges and bond orders, in the DFT code (16 atoms): 140 s on 8 vCPUs (AMD EPYC).", "PBE0-D3(BJ) relaxations and vibrations, in the DFT code, 2 runs (5 to 11 atoms): 28 to 45 s each on 4 vCPUs (AMD EPYC).", "single points in four functionals, with PBE0's charges and bond orders, in the DFT code, 2 runs (5 to 11 atoms): 32 to 41 s each on 4 vCPUs (AMD EPYC).", "CCSD(T) in a triple-zeta basis, and MP2 in a quadruple-zeta one, in the DFT code, 2 runs (11 to 16 atoms): 76 to 363 s each on 16 vCPUs (AMD EPYC).", "CCSD(T) in a triple-zeta basis, and MP2 in a quadruple-zeta one, in the DFT code (5 atoms): 20 s on 4 vCPUs (AMD EPYC).", "PBE0-D3(BJ) single points of the two unrelaxed fragments, in the DFT code (5 atoms): 6 s on 4 vCPUs (AMD EPYC)."]}